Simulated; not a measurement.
{"formula": "SrV4O9", "space_group": "P4/n", "property": "vacancy", "of": {"defect": "O vacancy", "site": ["O", "8g", 0.0065, 0.6739, 0.4171], "charge": 0}, "method": {"name": "r²SCAN+U (U = 1 eV on V) supercell, relaxed in a fixed cell", "program": "dft"}, "notes": ["It is in an antiferromagnetic supercell of 112 atoms that repeats every 11.8 Å.", "With a U, the energy of elemental O has a shift that is fitted to measured formation enthalpies.", "In the compound the chemical potential of O is at most its element's, and wherever it is lower, the vacancy costs less by as much.", "Only the neutral defect was calculated, though in a crystal with a gap a charged one may cost less.", "An element's sites are numbered in the order in which the structure lists them.", "The remaining notes are on the crystal's structure and ground state.", "r²SCAN+U can choose the wrong magnetic order, or give one to a crystal that really has none.", "A U can give moments to a compound with one d electron that really has none, as it does the metal SrVO₃, and VO₂, whose ions really pair."], "caution": "The crystal's structure or ground state is in some doubt; see the notes after the results.", "structure": {"origin_choice": 2, "cell": {"a": 8.352, "c": 5.331}, "sites": [["Sr", "2c", 0.25, 0.25, 0.3546], ["V", "8g", 0.0373, 0.6589, 0.1205], ["O", "2a", 0.25, 0.75, 0], ["O", "8g", 0.0065, 0.6739, 0.4171], ["O", "8g", 0.0421, 0.1426, 0.0314]], "relaxed_in": "r²SCAN+U (U = 1 eV on V)", "starting_structure": "a measured one from the Crystallography Open Database"}, "values": {"formation_energy_with_its_atom_put_in_its_element_eV": 4.29, "element_as": "O₂'s fitted energy", "change_of_net_moment_muB": 0.0}, "ground_state": {"method": "r²SCAN+U", "program": "dft", "energy_above_hull_meV_per_atom": 17, "magnetic_order": "antiferromagnetic", "kind_of_order_is_decided_in_this_method": false}, "notes_on_the_results": {"notes": ["Of the sites that DFT relaxed, the cheapest is O2.", "Relaxing moves the nearest atom, V, by 0.10 Å outwards. The distances that shorten by 0.4 Å or more, to under 3.6 Å, are 1 O–V from 3.75 to 1.91 Å, 1 V–V from 3.56 to 3.01 Å, 1 O–V from 4.01 to 3.49 Å, 1 O–O from 2.91 to 2.44 Å, 1 O–O from 4.56 to 3.05 Å, 1 O–O from 4.70 to 3.34 Å and 1 more, which may include new bonds. One further O atom moves by 1.8 Å.", "The crystal's gap in r²SCAN+U is 2.34 eV, and the vacancy leaves 1.0 electrons in it, about 0.3 eV above the valence band. Its empty levels lie down to about 0.2 eV under the conduction band, and further filled levels lie up to about 0.2 eV above the valence band.", "Taken as a simple anion's, the vacancy frees two electrons. A U can hold them on single atoms, so relaxations were started with them on chosen atoms, and with none chosen. In the lowest, they go mainly to 1 V at 1.6 Å and 1 V at 3.7 Å from the empty site. The moment within those atoms' spheres is 1.5 μB, against 0.7 in the crystal. Every start ended in that state. Other placements may be lower.", "A learned potential (PET-OMat) gave DFT its first guess. It also pushed the atoms around this vacancy to look for other minima, and the lowest that it reached in that way led DFT to a higher form. Also relaxed: O2 from a pushed guess, 0.25 eV higher (its largest move is V's 0.24 Å and its highest filled level lies about 0.8 eV above the valence band). Further sites were relaxed only with that potential, which puts O3 and O1 higher, though it can misrank them.", "The remaining notes are on the crystal's structure and ground state.", "The magnetic order is undecided, since the lowest states are too close to rank with confidence."]}, "run_times": {"this_property": ["The learned potential PET-OMat, relaxations of a supercell with a vacancy (111 atoms, 3 defect positions): 5.5 min on 16 vCPUs (AMD EPYC).", "r²SCAN+U relaxation in a fixed cell, 6 runs (111 atoms, 9 k-points, spin-polarised): from 4.2 min (7 steps) to 11 min (10 steps) on 16 vCPUs (AMD EPYC), summing to 39 min.", "r²SCAN+U relaxation in a fixed cell (112 atoms, 9 k-points, spin-polarised, 6 steps): 10 s on one H100 GPU.", "r²SCAN+U single point, 2 runs (28 atoms, spin-polarised): 33 s (36 k-points) and 63 s (64 k-points) on 4 vCPUs (Intel Xeon).", "r²SCAN+U single point (111 atoms, 16 k-points, spin-polarised): 2.4 min on 16 vCPUs (AMD EPYC).", "Together these used 13 vCPU-hours and 10 s of an H100.", "Its runs, timed or not, include those on the perfect crystal, but not any shared ones behind its element's energy."]}}